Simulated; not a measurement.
{"formula": "Ca2PdCu3As4", "space_group": "P-4m2", "property": "plasma frequency and Fermi velocity", "method": {"name": "r²SCAN", "program": "The DFT code and BoltzTraP2 26.3.1", "known_error": "In our tests on 28 metals, its plasma frequencies missed the measured ones by 13% in the median and were mostly too high, most of all in the magnets Fe and FeSn, at 1.7 and 2.6 times the measured."}, "notes": ["BoltzTraP2 interpolated the bands from 1887 irreducible k-points. The sums over the Fermi surface are at 300 K, without spin–orbit coupling. The plasma frequency is Drude's, unscreened. All electrons are taken to have one mean free path λ, which isn't calculated. Correlations that make electrons heavier are left out."], "structure": {"cell": {"a": 4.23, "c": 10.04}, "sites": [["Ca", "2g", 0, 0.5, 0.2475], ["Pd", "1a", 0, 0, 0], ["Cu", "1b", 0.5, 0.5, 0], ["Cu", "2g", 0, 0.5, 0.6276], ["As", "1c", 0.5, 0.5, 0.5], ["As", "1d", 0, 0, 0.5], ["As", "2g", 0, 0.5, 0.8622]], "relaxed_in": "r²SCAN", "starting_structure": "a calculated one from the Alexandria database"}, "values": {"plasma_frequency_eV": 4.2, "rms_fermi_velocity_1e5_m_per_s": 5.74, "resistivity_times_mean_free_path_1e-16_ohm_m2": 17.8, "lowest_plasma_frequency_eV": 3.41, "highest_plasma_frequency_eV": 4.54, "resistivity_times_mean_free_path_along_best_axis_1e-16_ohm_m2": 15.9, "resistivity_times_mean_free_path_along_worst_axis_1e-16_ohm_m2": 23.4}, "ground_state": {"method": "r²SCAN", "program": "dft", "energy_above_hull_meV_per_atom": 63, "magnetic_order": "none"}, "notes_on_the_results": {"notes": ["The plasma frequency is 4.54 eV in the ab plane and 3.41 along c, with a root mean square of 4.20. On their own k-mesh, these sums have 0.37 states per eV and atom at the Fermi level.", "The resistivity times λ is 15.9 × 10⁻¹⁶ Ω m² in the ab plane and 23.4 along c, with a harmonic mean of 17.8."]}, "run_times": {"this_property": ["r²SCAN single point with band energies (10 atoms, 256 k-points, bands at 50 k-points): 28 s on 4 vCPUs (AMD EPYC).", "r²SCAN single point with band energies, 9 runs (10 atoms, 256 k-points): from 14 s (bands at 126 k-points) to 39 s (bands at 720 k-points) on 16 vCPUs (AMD EPYC), summing to 4.1 min.", "BoltzTraP2, band interpolation and Boltzmann transport, 5 runs (10 atoms, 6 bands): from 4 s (50 irreducible k-points) to 25 s (1,887 irreducible k-points) on 4 vCPUs (AMD EPYC), summing to 52 s.", "Together these used 71 vCPU-minutes."]}}